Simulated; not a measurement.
{"material": "Fd-3m LaMg₂(111) on Cmcm YSi(001)", "family": "joints between two conductors", "design": {"substrate": "YSi", "film": "LaMg2", "fit": 1}, "method": "One abrupt interface between two stoichiometric slabs in vacuum, at 0 K, with the film strained to the substrate. Indices are on the axes of each space group's standard setting. Each crystal was relaxed beforehand in r²SCAN+rVV10 in VASP. The learned potential PET-MAD ranked its faces and endings, and with D3 chose the arrangement, and but for magnetic metals and some other magnets set the film's thinning and inner displacements and each slab's far face, which DFT holds as they are. r²SCAN+rVV10 in our DFT code (PAW, 480 eV, dipole correction) relaxed up to 6 Å on each side of the interface, and the same atoms of each slab alone, for up to three pairs of endings. The values are those of the pair with the highest work of separation less the cost of its two cuts, which is the potential's less what the bare slabs gain in DFT.", "check_against_measurements": {"summary": "The works were compared with published values for 30 pairs. The 6 pairs of solid elements, whose values rest on estimated surface energies, were 0.27 J/m² off (root mean square), but the 24 of a metal on a carbide, nitride or boride, mostly measured as liquid drops and then raised by 28% (the median by which the solid metals' calculated surface energies exceed their liquids' measured surface tensions), were 1.3 J/m² too high on average, and their differences hardly beat predicting none (1.15 against 1.26 J/m²). The work functions of 41 faces, nearly all of elements, were 0.31 eV off, and 0.11 eV too low on average. Works between other compounds, and the distance, are unchecked. About a fifth of the library was added after this comparison: most of its magnets, ordered alloys and semimetals, every crystal of over 24 atoms, and those with Pr, Nd or a noble gas.", "properties": {"work of separation": {"bar": "missed, with an error in a change of 1.18 J/m², against a bar of 0.45 and 1.44 for predicting no change", "least_change_taken_as_resolved": "1.45 J/m²"}, "contact potential": {"bar": "missed, with an error in a change of 0.41 eV, against a bar of 0.30 and 0.82 for predicting no change", "least_change_taken_as_resolved": "0.45 eV"}}}, "warnings": ["Nothing tests how far the two crystals would react in time, or whether this interface could be grown. Other faces, endings or oxygen contents can give very different values."], "substrate": {"formula": "YSi", "space_group": "Cmcm", "lattice_lengths_A": [4.276, 10.526, 3.837], "face": "(001)", "cells_in_the_ending": 1, "outer_planes_before_relaxing": "YSi, YSi at 1.9 Å", "on_the_relaxed_bare_face": "each element's outermost atom lies at a depth of 0.0 Å for Si and 0.0 Å for Y", "bare_work_function_eV": 3.22}, "film": {"formula": "LaMg2", "space_group": "Fd-3m", "lattice_lengths_A": [8.759, 8.759, 8.759], "face": "(111)", "cells_in_the_ending": 1, "outer_planes_before_relaxing": "La, Mg at 0.6 Å, La at 1.3 Å", "on_the_relaxed_bare_face": "each element's outermost atom lies at a depth of 0.0 Å for La and 0.4 Å for Mg", "note": "The lattice lengths are the unstrained crystal's, and the bare levels the strained film's.", "bare_work_function_eV": 3.13}, "fit": "4 cells of LaMg₂(111) on 6 of YSi(001), with [1-21] along [010], in 135.0 Å² and 144 atoms; the film is strained by +3.6% and −1.9% in the plane and −0.4% along its normal", "values": {"work_of_separation_J_per_m2": 1.74, "shortest_distance_across_A": 2.89, "contact_potential_eV": -0.09}, "standard_errors": {"work_of_separation_J_per_m2": 0.07, "contact_potential_eV": 0.34, "shortest_distance_across_A": 0.14}, "definitions": {"work_of_separation_J_per_m2": "The energy to part the interface into two relaxed slabs, with the film still strained.", "shortest_distance_across_A": "The shortest distance between an atom of the substrate and one of the film.", "contact_potential_eV": "The film's work function less the substrate's, on the bare faces that join.", "standard_errors": "Rough allowances for tied endings, a field in a slab, charge in r²SCAN's bands or a semimetal's gap on the k-mesh. They aren't statistical, and leave out the method's own error."}, "search": ["the learned potential PET-MAD, with D3's dispersion, relaxed 32 placings of 2 pairs of endings, and has a work of separation of 1.78 J/m² for this one", "YSi ends, before relaxing and in one cell of its face, in YSi, YSi at 1.9 Å", "LaMg₂ ends, before relaxing and in one cell of its face, in La, Mg at 0.6 Å, La at 1.3 Å"], "other_endings": ["in the same DFT with LaMg₂ ending in Mg₃, La at 1.9 Å, Mg at 2.5 Å, which ranks 0.13 J/m² behind: contact potential +0.60 eV and work of separation 1.60 J/m², with a bare work function of 3.82 eV for LaMg₂ and Mg–Si nearest across (its joined cell's furthest atom, of Mg, moved 1.04 Å)", "another pair of endings ties with the first, in this ranking or in the potential's alone, so its values could have come first"], "bonding": "shortest distance across 2.89 Å (La–Si, the film's atom first); contacts within 1.17 times their covalent radii and 0.7 Å of both atoms' shortest: La–Si 9.6 per nm² at 2.89–3.59 Å, Mg–Y 4.4 per nm² at 3.13–3.60 Å, La–Y 5.9 per nm² at 3.30–3.74 Å", "structure": {"cell_A": [[0.0, 10.526, 0.0], [-12.829, 0.0, 0.0], [0.0, 0.0, 38.4]], "symbols": "Y Si Y Si Y Si Y Si Y Si Y Si Y Si Y Si Y Si Y Si Y Si Y Si Y Si Y Si Y Si Y Si Y Si Y Si Y Si Y Si Y Si Y Si Y Si Y Si Y Si Y Si Y Si Y Si Y Si Y Si Y Si Y Si Y Si Y Si Y Si Y Si Mg Mg Mg La Mg La Mg Mg Mg La Mg La Mg Mg Mg La Mg La Mg Mg Mg La Mg La Mg Mg Mg La Mg La Mg Mg Mg La Mg La Mg Mg Mg La Mg La Mg Mg Mg La Mg La Mg Mg Mg La Mg La Mg Mg Mg La Mg La Mg Mg Mg La Mg La Mg Mg Mg La Mg La", "substrate_atoms": 72, "positions_from_the_learned_potential_A": [[-8.55, 9.12, 6.92], [-8.56, 5.89, 6.89], [-6.41, 6.75, 8.82], [-6.41, 9.74, 8.83], [-8.55, 9.03, 10.75], [-8.55, 6.03, 10.77], [-6.42, 6.74, 12.66], [-6.41, 9.73, 12.65], [-8.52, 9.04, 14.61], [-8.56, 6.06, 14.55], [-6.38, 6.84, 16.34], [-6.29, 9.92, 16.51], [-6.42, 3.86, 6.92], [-6.42, 0.63, 6.89], [-4.28, 1.49, 8.82], [-4.28, 4.47, 8.83], [-6.41, 3.77, 10.75], [-6.41, 0.77, 10.77], [-4.27, 1.48, 12.65], [-4.28, 4.47, 12.65], [-6.44, 3.8, 14.57], [-6.43, 0.81, 14.54], [-4.31, 1.57, 16.33], [-4.4, 4.66, 16.51], [-4.28, 9.12, 6.92], [-4.28, 5.89, 6.89], [-2.14, 6.75, 8.82], [-2.14, 9.74, 8.83], [-4.28, 9.03, 10.75], [-4.28, 6.03, 10.77], [-2.12, 6.73, 12.67], [-2.13, 9.73, 12.65], [-4.26, 9.06, 14.57], [-4.27, 6.07, 14.54], [-2.14, 6.76, 16.44], [-2.15, 9.82, 16.48], [-2.14, 3.86, 6.92], [-2.14, 0.63, 6.89], [-12.83, 1.49, 8.82], [-12.83, 4.47, 8.83], [-2.14, 3.77, 10.75], [-2.14, 0.77, 10.77], [-12.81, 1.47, 12.68], [-0.01, 4.45, 12.67], [-2.17, 3.78, 14.6], [-2.13, 0.79, 14.55], [-0.01, 1.46, 16.46], [-0.08, 4.48, 16.62], [-0.0, 9.12, 6.92], [-0.0, 5.89, 6.89], [-10.69, 6.75, 8.82], [-10.69, 9.74, 8.83], [-0.0, 9.03, 10.75], [-0.0, 6.03, 10.77], [-10.7, 6.73, 12.67], [-10.68, 9.71, 12.67], [-12.82, 9.03, 14.62], [-0.01, 6.02, 14.62], [-10.69, 6.72, 16.47], [-10.61, 9.75, 16.62], [-10.69, 3.86, 6.92], [-10.69, 0.63, 6.89], [-8.55, 1.49, 8.82], [-8.55, 4.47, 8.83], [-10.69, 3.77, 10.75], [-10.69, 0.77, 10.77], [-8.57, 1.47, 12.67], [-8.57, 4.47, 12.65], [-10.7, 3.76, 14.62], [-10.68, 0.76, 14.62], [-8.55, 1.5, 16.43], [-8.54, 4.56, 16.48], [-11.76, 0.66, 31.5], [-8.58, 0.66, 31.51], [-0.54, 3.29, 31.5], [-10.17, 3.3, 29.74], [-10.16, 10.29, 29.07], [-0.54, 1.47, 28.53], [-8.55, 9.4, 26.61], [-11.76, 9.4, 26.61], [-10.16, 1.51, 26.61], [-0.53, 1.54, 24.73], [-10.15, 3.26, 24.09], [-10.14, 10.26, 23.48], [-2.12, 2.36, 21.76], [-11.72, 2.4, 21.78], [-0.57, 10.25, 21.75], [-10.28, 10.37, 19.71], [-0.41, 1.5, 19.52], [-10.57, 3.55, 18.57], [-5.34, 0.66, 31.5], [-2.16, 0.66, 31.51], [-6.96, 3.29, 31.5], [-3.75, 3.3, 29.74], [-3.74, 10.29, 29.07], [-6.95, 1.47, 28.53], [-2.13, 9.4, 26.61], [-5.35, 9.4, 26.61], [-3.74, 1.51, 26.61], [-6.95, 1.54, 24.73], [-3.74, 3.26, 24.09], [-3.78, 10.2, 23.43], [-8.47, 2.4, 21.47], [-5.24, 2.32, 21.45], [-6.96, 10.28, 21.55], [-3.84, 9.96, 19.04], [-6.69, 1.35, 18.95], [-2.75, 3.47, 18.59], [-2.14, 5.92, 31.5], [-11.78, 5.92, 31.51], [-3.75, 8.55, 31.5], [-0.55, 8.57, 29.74], [-0.54, 5.03, 29.07], [-3.75, 6.73, 28.53], [-11.76, 4.14, 26.61], [-2.14, 4.14, 26.61], [-0.53, 6.77, 26.61], [-3.74, 6.8, 24.73], [-0.53, 8.52, 24.09], [-0.57, 4.99, 23.48], [-5.46, 7.58, 21.44], [-2.23, 7.67, 21.47], [-3.74, 5.01, 21.55], [-0.43, 5.12, 19.71], [-4.01, 6.59, 18.95], [-0.12, 8.83, 18.57], [-8.55, 5.92, 31.5], [-5.37, 5.92, 31.51], [-10.17, 8.55, 31.5], [-6.96, 8.57, 29.74], [-6.95, 5.03, 29.07], [-10.16, 6.73, 28.53], [-5.34, 4.14, 26.61], [-8.55, 4.14, 26.61], [-6.95, 6.77, 26.61], [-10.16, 6.8, 24.73], [-6.95, 8.52, 24.09], [-6.93, 4.94, 23.43], [-11.8, 7.66, 21.78], [-8.57, 7.62, 21.76], [-10.12, 4.99, 21.75], [-6.89, 4.73, 19.07], [-10.28, 6.75, 19.52], [-7.96, 8.75, 18.59]], "relaxed_positions_A": [[-8.55, 9.12, 6.92], [-8.56, 5.89, 6.89], [-6.41, 6.75, 8.82], [-6.41, 9.74, 8.83], [-8.55, 9.03, 10.75], [-8.55, 6.03, 10.77], [-6.42, 6.74, 12.67], [-6.41, 9.71, 12.66], [-8.54, 9.06, 14.64], [-8.56, 6.07, 14.59], [-6.38, 6.86, 16.37], [-6.31, 9.97, 16.56], [-6.42, 3.86, 6.92], [-6.42, 0.63, 6.89], [-4.28, 1.49, 8.82], [-4.28, 4.47, 8.83], [-6.41, 3.77, 10.75], [-6.41, 0.77, 10.77], [-4.27, 1.47, 12.67], [-4.28, 4.44, 12.66], [-6.43, 3.81, 14.63], [-6.42, 0.82, 14.57], [-4.31, 1.6, 16.37], [-4.38, 4.71, 16.56], [-4.28, 9.12, 6.92], [-4.28, 5.89, 6.89], [-2.14, 6.75, 8.82], [-2.14, 9.74, 8.83], [-4.28, 9.03, 10.75], [-4.28, 6.03, 10.77], [-2.12, 6.73, 12.68], [-2.13, 9.72, 12.67], [-4.26, 9.08, 14.63], [-4.27, 6.08, 14.57], [-2.13, 6.76, 16.46], [-2.16, 9.84, 16.53], [-2.14, 3.86, 6.92], [-2.14, 0.63, 6.89], [-12.83, 1.49, 8.82], [-12.83, 4.47, 8.83], [-2.14, 3.77, 10.75], [-2.14, 0.77, 10.77], [-12.82, 1.46, 12.68], [-0.0, 4.44, 12.68], [-2.16, 3.8, 14.64], [-2.13, 0.8, 14.59], [-0.0, 1.48, 16.5], [-0.06, 4.5, 16.64], [-0.0, 9.12, 6.92], [-0.0, 5.89, 6.89], [-10.69, 6.75, 8.82], [-10.69, 9.74, 8.83], [-0.0, 9.03, 10.75], [-0.0, 6.03, 10.77], [-10.7, 6.72, 12.68], [-10.69, 9.7, 12.68], [-12.82, 9.04, 14.66], [-0.0, 6.03, 14.65], [-10.69, 6.74, 16.5], [-10.63, 9.76, 16.64], [-10.69, 3.86, 6.92], [-10.69, 0.63, 6.89], [-8.55, 1.49, 8.82], [-8.55, 4.47, 8.83], [-10.69, 3.77, 10.75], [-10.69, 0.77, 10.77], [-8.57, 1.47, 12.68], [-8.56, 4.45, 12.67], [-10.7, 3.78, 14.66], [-10.69, 0.76, 14.65], [-8.56, 1.5, 16.46], [-8.53, 4.58, 16.53], [-11.76, 0.61, 31.65], [-8.58, 0.61, 31.65], [-0.55, 3.24, 31.64], [-10.17, 3.26, 29.89], [-10.16, 10.25, 29.22], [-0.54, 1.43, 28.67], [-8.55, 9.36, 26.76], [-11.77, 9.35, 26.76], [-10.16, 1.46, 26.76], [-0.54, 1.49, 24.88], [-10.16, 3.22, 24.24], [-10.14, 10.2, 23.58], [-2.14, 2.34, 21.84], [-11.71, 2.38, 21.85], [-0.56, 10.22, 21.84], [-10.24, 10.42, 19.72], [-0.43, 1.5, 19.6], [-10.57, 3.57, 18.61], [-5.35, 0.61, 31.65], [-2.17, 0.61, 31.65], [-6.96, 3.24, 31.64], [-3.76, 3.26, 29.89], [-3.75, 10.25, 29.22], [-6.96, 1.43, 28.67], [-2.14, 9.36, 26.76], [-5.35, 9.35, 26.76], [-3.75, 1.46, 26.76], [-6.95, 1.49, 24.88], [-3.74, 3.22, 24.24], [-3.78, 10.18, 23.51], [-8.49, 2.38, 21.56], [-5.26, 2.33, 21.53], [-6.96, 10.27, 21.66], [-3.81, 10.02, 19.14], [-6.72, 1.36, 19.03], [-2.83, 3.45, 18.65], [-2.14, 5.88, 31.65], [-11.79, 5.88, 31.65], [-3.76, 8.5, 31.64], [-0.55, 8.52, 29.89], [-0.54, 4.98, 29.22], [-3.75, 6.69, 28.67], [-11.76, 4.1, 26.76], [-2.14, 4.09, 26.76], [-0.54, 6.72, 26.76], [-3.75, 6.76, 24.88], [-0.54, 8.48, 24.24], [-0.56, 4.94, 23.57], [-5.44, 7.59, 21.52], [-2.21, 7.64, 21.56], [-3.73, 5.0, 21.66], [-0.46, 5.16, 19.72], [-3.98, 6.62, 19.03], [-0.12, 8.84, 18.61], [-8.55, 5.88, 31.65], [-5.37, 5.88, 31.65], [-10.17, 8.5, 31.64], [-6.97, 8.52, 29.89], [-6.96, 4.98, 29.22], [-10.17, 6.69, 28.67], [-5.35, 4.1, 26.76], [-8.56, 4.09, 26.76], [-6.95, 6.72, 26.76], [-10.16, 6.76, 24.88], [-6.95, 8.48, 24.24], [-6.92, 4.92, 23.51], [-11.82, 7.64, 21.85], [-8.56, 7.6, 21.84], [-10.13, 4.96, 21.84], [-6.89, 4.76, 19.15], [-10.27, 6.77, 19.6], [-7.88, 8.72, 18.64]], "largest_force_eV_per_A": 0.028}, "run_times": ["structure search with the learned potential PET-MAD and D3 (144 atoms): 227 s on 16 vCPUs (AMD EPYC).", "r²SCAN+rVV10 relaxation of a slab in our DFT code, 5 runs (72 to 144 atoms): 56 to 1,249 s each on 16 vCPUs (AMD EPYC, Intel Xeon).", "r²SCAN+rVV10 single point of a slab in our DFT code, 5 runs (72 to 144 atoms): 144 to 640 s each on 16 vCPUs (AMD EPYC, Intel Xeon)."]}